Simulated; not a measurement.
{"material": "MgRh on α-Ga₂O₃(0001)", "family": "contacts to zinc oxide and gallium oxide", "design": {"semiconductor": "alpha-Ga2O3", "face": "(0001)", "contact": "MgRh"}, "name": "MgRh on α-Ga₂O₃(0001)", "semiconductor": "alpha-Ga2O3", "semiconductor_face": "(0001)", "contact": "MgRh", "contact_structure": "relaxed from COD 1539836", "contact_space_group": "Pm-3m", "spin": "none, so any magnetic order is left out", "terminating_element": null, "segregated_element": null, "method": "Periodic cells of alternating semiconductor and contact, each with two interfaces and its own orientation of the contact, which takes the strain. The learned potential PET-MAD chose each cell's endings and arrangement. Our DFT code then relaxed all but the semiconductor's middle in r²SCAN (PAW, 480 eV). A barrier joins r²SCAN's Fermi level to the bulk's HSE06 band edges through the electrostatic potential in that middle, with spin–orbit coupling in the valence edge. It and the interface energy are means of the cell's two interfaces. The interface energy is against the bulk semiconductor and the strained contact, whose strain energy is the learned potential's, at the chemical potentials given, which are in the middle of any range that is left free, and against the pure element for any added atoms. That with no reservoir has each cell at the potentials that favour it least, of those that the two crystals allow. A relaxation has settled once its forces are under 0.12 eV/Å and the next step promises under 0.03 eV, or once they are under 0.35 eV/Å and two steps have gained under 0.03 eV.", "check_against_measurements": {"summary": "This method failed its comparison with measurements on such contacts. Against published electron barriers of 28 contacts on ZnO and β-Ga₂O₃, it was 0.57 eV off (root mean square), and 0.28 eV too low on average. The difference between two contacts was 0.75 eV off, which is worse than the 0.25 eV of predicting none, as it makes barriers vary with the metal far more than measured ones do. Compounds and interface energies are unchecked. That comparison came before the search was made to favour stoichiometric faces, and a rerun of most of its cases was still worse than predicting none. The calculated gaps of ZnO and β-Ga₂O₃ are only 2.50 and 4.19 eV, against a measured 3.35 (as quoted in Allen's thesis, University of Canterbury, 2008) and 4.88 (as quoted by Mock et al., Physical Review B 96, 245205, 2017), so hole barriers are probably too low. So these values are this method's, and aren't known to be a real contact's.", "properties": {}}, "notes": ["every interface is clean and at 0 K; the search lets the outer 3 to 4 Å of each crystal mix, which for a reactive metal can take up most or all of the contact, as that may be only 11 Å thick", "the search is short and can miss the lowest arrangement, and the barriers have no image lowering or band bending", "the k-mesh is shifted to leave out the zone's centre, so states at a band's very edge aren't sampled; a negative barrier means that the Fermi level lies in the band, and its size is rough", "VASP supplied the band edges' small steps from the k-mesh to the true extrema, and the spin–orbit shift", "in choosing the cells, any more or less O than a stoichiometric face has was priced at whichever end of the semiconductor's range of chemical potentials favours it least"], "caution": "Some of these results are doubtful; see the notes after them.", "electron_barrier_eV": 0.47, "hole_barrier_eV": 4.15, "hse06_band_gap_eV": 4.62, "interface_energy_J_per_m2": 0.31, "interface_energy_with_no_reservoir_J_per_m2": 0.66, "values_are": "means over the cells", "cells_without_a_result": 0, "barrier_standard_error_eV": 0.27, "barrier_standard_error_is": "from the 0.27 eV by which such a contact's cells usually scatter", "chemical_potentials_against_the_elements_eV": {"Ga": -2.59, "O": -1.72, "Mg": -0.47, "Rh": -0.47}, "cells": [{"contact_face": "(111)", "contact_strains_percent": [-1.2, -1.2], "area_angstrom2": 64.5, "formula": "Ga54Mg34O81Rh28", "electron_barrier_eV": 0.47, "hole_barrier_eV": 4.15, "interface_energy_J_per_m2": 0.31, "depth_of_the_deepest_atom_whose_bonding_differs_from_the_bulks_angstrom": 5.1, "k_mesh": [4, 4, 1], "largest_force_eV_per_angstrom": 0.033, "relaxation_settled": true, "thickest_mixed_layer_angstrom": 3.1, "contact_atoms": 62, "contact_atoms_over_3.6_angstrom_from_the_semiconductors": 37, "structure_from_the_learned_potential": {"lattice_angstrom": [[0.0, 8.633, 0.0], [-7.476, -4.317, 0.0], [1.475, 0.908, 35.152]], "species": ["Rh", "Rh", "Rh", "Rh", "Mg", "Mg", "Mg", "Mg", "Rh", "Rh", "Rh", "Rh", "Mg", "Mg", "Mg", "Mg", "Mg", "Ga", "Ga", "Ga", "O", "O", "O", "O", "O", "O", "O", "O", "O", "Ga", "Ga", "Ga", "Ga", "Ga", "Ga", "O", "O", "O", "O", "O", "O", "O", "O", "O", "Ga", "Ga", "Ga", "Ga", "Ga", "Ga", "O", "O", "O", "O", "O", "O", "O", "O", "O", "Ga", "Ga", "Ga", "Ga", "Ga", "Ga", "O", "O", "O", "O", "O", "O", "O", "O", "O", "Ga", "Ga", "Ga", "Ga", "Ga", "Ga", "O", "O", "O", "O", "O", "O", "O", "O", "O", "Ga", "Ga", "Ga", "Ga", "Ga", "Ga", "O", "O", "O", "O", "O", "O", "O", "O", "O", "Ga", "Ga", "Ga", "Ga", "Ga", "Ga", "O", "O", "O", "O", "O", "O", "O", "O", "O", "Ga", "Ga", "Ga", "Ga", "Ga", "Ga", "O", "O", "O", "O", "O", "O", "O", "O", "O", "Ga", "Ga", "Ga", "Ga", "Ga", "Ga", "O", "O", "O", "O", "O", "O", "O", "O", "O", "Mg", "Ga", "Ga", "Mg", "Mg", "Mg", "Mg", "Ga", "Rh", "Rh", "Rh", "Rh", "Mg", "Mg", "Mg", "Mg", "Rh", "Rh", "Rh", "Rh", "Mg", "Mg", "Mg", "Mg", "Rh", "Rh", "Rh", "Rh", "Mg", "Mg", "Mg", "Mg", "Rh", "Rh", "Rh", "Rh", "Mg", "Mg", "Mg", "Mg", "Rh", "Rh", "Rh", "Rh", "Mg", "Mg", "Mg", "Mg"], "cartesian_positions_angstrom": [[-4.98, -0.005, -14.039], [-1.263, 2.176, -13.882], [-4.952, 4.325, -13.877], [-1.253, 6.445, -13.892], [0.001, -0.002, -13.318], [-7.444, 0.08, -13.097], [-3.817, -2.17, -13.097], [-3.683, 2.09, -13.096], [-2.493, 4.316, -12.282], [-2.394, -0.23, -12.192], [-6.079, 2.354, -12.189], [-6.465, -2.13, -12.202], [-4.984, -0.0, -11.411], [0.002, 8.632, -10.635], [-2.43, 1.624, -10.394], [-4.845, 5.604, -10.4], [-0.195, 5.713, -10.398], [-2.568, -1.277, -9.931], [-5.079, 2.728, -9.931], [-7.292, -1.451, -9.94], [-0.768, 7.219, -9.165], [-5.866, 4.351, -9.17], [-0.824, 1.37, -9.182], [-3.371, 5.773, -9.092], [-3.309, 2.816, -9.083], [-0.783, 4.351, -9.09], [-5.998, 1.341, -8.956], [-3.31, 0.209, -8.951], [-5.632, -1.556, -8.961], [-2.488, 4.315, -8.221], [-4.984, -0.003, -8.049], [0.0, 0.003, -8.011], [-2.556, 1.443, -7.57], [-7.447, 1.389, -7.577], [-4.95, -2.83, -7.577], [-4.018, 4.33, -6.812], [-1.736, 2.985, -6.813], [-1.714, 5.632, -6.812], [-6.736, 2.985, -6.756], [-1.523, 0.028, -6.756], [-6.69, -3.01, -6.757], [-4.247, 1.329, -6.709], [-4.2, -1.306, -6.713], [-6.504, -0.026, -6.713], [-0.015, 2.864, -5.907], [-2.471, -1.448, -5.907], [-4.987, 2.9, -5.906], [-4.984, 0.0, -5.25], [-7.476, -4.317, -5.254], [-2.492, 4.316, -5.336], [-3.234, -0.128, -4.494], [-0.763, 1.572, -4.513], [-3.466, 2.882, -4.522], [-5.733, 4.191, -4.514], [-3.247, 5.877, -4.522], [-5.968, -1.451, -4.493], [-0.762, 4.189, -4.523], [-5.749, 1.579, -4.492], [-0.979, 7.187, -4.513], [-2.492, 1.439, -3.657], [-4.984, -2.878, -3.657], [0.0, 5.755, -3.657], [0.0, 2.878, -3.064], [-2.492, -1.439, -3.064], [-4.984, 2.878, -3.064], [-6.72, 0.128, -2.24], [-1.736, 2.75, -2.24], [-6.498, -2.878, -2.24], [-1.736, 0.128, -2.24], [-4.228, -1.567, -2.24], [-1.513, 5.755, -2.24], [-4.228, 4.445, -2.24], [-6.72, 2.75, -2.24], [-4.005, 1.439, -2.24], [-4.984, 0.0, -1.417], [-7.476, -4.316, -1.417], [-2.492, 4.316, -1.417], [-2.492, 1.439, -0.823], [-4.984, 5.755, -0.823], [-7.476, 1.439, -0.823], [-0.757, 1.311, 0.0], [-5.741, -1.311, 0.0], [-0.979, 4.316, 0.0], [-3.249, 5.627, 0.0], [-0.757, 7.322, 0.0], [-3.471, 0.0, 0.0], [-5.741, 1.311, 0.0], [-3.249, 3.006, 0.0], [-5.963, 4.316, 0.0], [0.0, 2.878, 0.823], [-2.492, -1.439, 0.823], [-4.984, 2.878, 0.823], [-4.984, 0.0, 1.417], [-7.476, -4.316, 1.417], [-2.492, 4.316, 1.417], [-4.228, 1.567, 2.24], [-6.72, -0.128, 2.24], [-4.005, -1.439, 2.24], [-6.72, -2.75, 2.24], [-1.736, -0.128, 2.24], [-6.498, 2.878, 2.24], [-1.736, 5.884, 2.24], [-4.228, 4.188, 2.24], [-1.513, 2.878, 2.24], [-2.492, 1.439, 3.064], [-4.984, -2.878, 3.064], [0.0, 5.755, 3.064], [0.0, 2.878, 3.657], [-2.492, -1.439, 3.657], [-4.984, 2.878, 3.657], [-5.72, -1.568, 4.505], [-3.29, 0.105, 4.558], [-5.97, 1.469, 4.501], [-0.766, 7.073, 4.512], [-5.754, 4.438, 4.502], [-0.988, 1.441, 4.5], [-3.277, 2.746, 4.522], [-0.722, 4.454, 4.473], [-3.462, 5.723, 4.505], [-5.042, 0.033, 5.324], [-7.495, -4.309, 5.348], [-2.428, 4.297, 5.235], [-2.561, 1.422, 5.937], [-4.968, -2.925, 5.803], [0.005, 5.799, 5.923], [-1.756, 3.01, 6.655], [-6.66, -2.99, 6.769], [-6.496, 0.003, 6.693], [-1.54, 0.003, 6.744], [-1.768, 5.629, 6.713], [-6.736, 2.986, 6.827], [-4.149, 4.344, 6.961], [-4.226, -1.48, 6.938], [-4.265, 1.308, 6.869], [-7.482, -1.427, 7.537], [-2.451, -1.43, 7.621], [-5.07, 2.832, 7.954], [-2.495, 4.254, 8.009], [-7.509, 4.289, 8.195], [-5.01, 0.016, 8.196], [-0.808, 1.548, 8.888], [-0.824, 4.16, 8.876], [-6.008, -1.365, 8.975], [-5.89, 4.172, 9.12], [-1.073, 7.225, 9.006], [-3.344, -0.161, 9.149], [-3.36, 2.855, 9.113], [-5.843, 1.431, 9.201], [-3.172, 5.634, 9.252], [-4.958, 5.741, 8.492], [-0.267, 5.72, 9.774], [-2.424, 1.348, 9.891], [-7.484, -1.46, 10.264], [-2.563, 7.155, 10.575], [-3.202, 4.153, 10.629], [-5.618, 1.053, 11.191], [-6.015, -3.569, 11.572], [-1.018, 1.052, 12.06], [-0.93, 5.101, 12.091], [-4.877, -1.396, 12.218], [-4.721, 3.165, 12.495], [-7.35, 3.02, 12.932], [-3.442, 0.853, 13.014], [-3.45, 5.304, 13.206], [-7.245, -1.252, 13.196], [-2.283, 3.097, 13.857], [-2.256, -1.234, 13.87], [-5.941, 0.932, 13.881], [-6.04, -3.465, 14.042], [-4.734, 3.049, 15.015], [-0.993, 5.221, 14.861], [-4.755, -1.251, 14.874], [-1.051, 0.925, 14.842], [-3.497, 5.232, 15.818], [-7.259, 3.073, 15.722], [-3.503, 0.881, 15.753], [-7.238, -1.264, 15.807], [-6.003, 0.914, 16.648], [-2.259, 3.057, 16.636], [-6.002, -3.424, 16.682], [-2.248, -1.251, 16.642], [-4.746, 3.065, 17.607], [-1.016, 5.215, 17.559], [-4.753, -1.26, 17.556], [-1.012, 0.907, 17.55], [-7.252, -1.242, 18.507], [-3.503, 0.895, 18.434], [-7.256, 3.048, 18.475], [-3.487, 5.23, 18.516], [-5.987, 0.906, 19.358], [-2.27, 3.051, 19.36], [-5.998, -3.418, 19.299], [-2.256, -1.241, 19.363], [-0.997, 0.904, 20.225], [-4.763, -1.264, 20.224], [-1.013, 5.22, 20.254], [-4.757, 3.078, 20.248]]}, "structure_relaxed_in_r2scan": {"lattice_angstrom": [[0.0, 8.633, 0.0], [-7.476, -4.317, 0.0], [1.445, 0.912, 35.14]], "species": ["Rh", "Rh", "Rh", "Rh", "Mg", "Mg", "Mg", "Mg", "Rh", "Rh", "Rh", "Rh", "Mg", "Mg", "Mg", "Mg", "Mg", "Ga", "Ga", "Ga", "O", "O", "O", "O", "O", "O", "O", "O", "O", "Ga", "Ga", "Ga", "Ga", "Ga", "Ga", "O", "O", "O", "O", "O", "O", "O", "O", "O", "Ga", "Ga", "Ga", "Ga", "Ga", "Ga", "O", "O", "O", "O", "O", "O", "O", "O", "O", "Ga", "Ga", "Ga", "Ga", "Ga", "Ga", "O", "O", "O", "O", "O", "O", "O", "O", "O", "Ga", "Ga", "Ga", "Ga", "Ga", "Ga", "O", "O", "O", "O", "O", "O", "O", "O", "O", "Ga", "Ga", "Ga", "Ga", "Ga", "Ga", "O", "O", "O", "O", "O", "O", "O", "O", "O", "Ga", "Ga", "Ga", "Ga", "Ga", "Ga", "O", "O", "O", "O", "O", "O", "O", "O", "O", "Ga", "Ga", "Ga", "Ga", "Ga", "Ga", "O", "O", "O", "O", "O", "O", "O", "O", "O", "Ga", "Ga", "Ga", "Ga", "Ga", "Ga", "O", "O", "O", "O", "O", "O", "O", "O", "O", "Mg", "Ga", "Ga", "Mg", "Mg", "Mg", "Mg", "Ga", "Rh", "Rh", "Rh", "Rh", "Mg", "Mg", "Mg", "Mg", "Rh", "Rh", "Rh", "Rh", "Mg", "Mg", "Mg", "Mg", "Rh", "Rh", "Rh", "Rh", "Mg", "Mg", "Mg", "Mg", "Rh", "Rh", "Rh", "Rh", "Mg", "Mg", "Mg", "Mg", "Rh", "Rh", "Rh", "Rh", "Mg", "Mg", "Mg", "Mg"], "cartesian_positions_angstrom": [[-4.978, 0.001, -14.068], [-1.264, 2.169, -13.819], [-4.948, 4.337, -13.858], [-1.257, 6.451, -13.877], [0.013, -0.006, -13.294], [-7.433, 0.096, -13.089], [-3.831, -2.158, -13.104], [-3.684, 2.076, -13.116], [-2.503, 4.317, -12.301], [-2.367, -0.263, -12.139], [-6.043, 2.391, -12.125], [-6.5, -2.121, -12.142], [-4.979, 0.003, -11.464], [0.004, 8.645, -10.596], [-2.414, 1.676, -10.429], [-4.812, 5.564, -10.432], [-0.21, 5.71, -10.403], [-2.564, -1.261, -9.9], [-5.1, 2.725, -9.884], [-7.282, -1.461, -9.904], [-0.753, 7.203, -9.1], [-5.851, 4.387, -9.09], [-0.868, 1.376, -9.099], [-3.393, 5.777, -9.04], [-3.303, 2.806, -9.042], [-0.773, 4.37, -9.037], [-5.994, 1.358, -8.882], [-3.312, 0.201, -8.904], [-5.648, -1.545, -8.903], [-2.489, 4.318, -8.211], [-4.983, -0.001, -8.026], [-0.002, 0.002, -7.975], [-2.538, 1.448, -7.602], [-7.459, 1.394, -7.587], [-4.955, -2.843, -7.606], [-4.019, 4.331, -6.77], [-1.741, 2.987, -6.77], [-1.716, 5.634, -6.768], [-6.742, 2.986, -6.704], [-1.524, 0.031, -6.71], [-6.689, -3.013, -6.708], [-4.226, 1.326, -6.669], [-4.215, -1.319, -6.672], [-6.51, -0.01, -6.665], [-0.014, 2.867, -5.905], [-2.48, -1.445, -5.905], [-4.983, 2.894, -5.905], [-4.985, -0.0, -5.256], [-7.476, -4.317, -5.249], [-2.493, 4.317, -5.339], [-3.242, -0.131, -4.461], [-0.758, 1.57, -4.48], [-3.466, 2.888, -4.489], [-5.737, 4.187, -4.479], [-3.242, 5.875, -4.49], [-5.968, -1.444, -4.46], [-0.769, 4.187, -4.488], [-5.742, 1.574, -4.46], [-0.982, 7.192, -4.48], [-2.492, 1.439, -3.657], [-4.984, -2.878, -3.657], [0.0, 5.755, -3.657], [0.0, 2.878, -3.064], [-2.492, -1.439, -3.064], [-4.984, 2.878, -3.064], [-6.72, 0.128, -2.24], [-1.736, 2.75, -2.24], [-6.498, -2.878, -2.24], [-1.736, 0.128, -2.24], [-4.228, -1.567, -2.24], [-1.513, 5.755, -2.24], [-4.228, 4.445, -2.24], [-6.72, 2.75, -2.24], [-4.005, 1.439, -2.24], [-4.984, 0.0, -1.417], [-7.476, -4.316, -1.417], [-2.492, 4.316, -1.417], [-2.492, 1.439, -0.823], [-4.984, 5.755, -0.823], [-7.476, 1.439, -0.823], [-0.757, 1.311, 0.0], [-5.741, -1.311, 0.0], [-0.979, 4.316, 0.0], [-3.249, 5.627, 0.0], [-0.757, 7.322, 0.0], [-3.471, 0.0, 0.0], [-5.741, 1.311, 0.0], [-3.249, 3.006, 0.0], [-5.963, 4.316, 0.0], [0.0, 2.878, 0.823], [-2.492, -1.439, 0.823], [-4.984, 2.878, 0.823], [-4.984, 0.0, 1.417], [-7.476, -4.316, 1.417], [-2.492, 4.316, 1.417], [-4.228, 1.567, 2.24], [-6.72, -0.128, 2.24], [-4.005, -1.439, 2.24], [-6.72, -2.75, 2.24], [-1.736, -0.128, 2.24], [-6.498, 2.878, 2.24], [-1.736, 5.884, 2.24], [-4.228, 4.188, 2.24], [-1.513, 2.878, 2.24], [-2.492, 1.439, 3.064], [-4.984, -2.878, 3.064], [0.0, 5.755, 3.064], [0.0, 2.878, 3.657], [-2.492, -1.439, 3.657], [-4.984, 2.878, 3.657], [-5.715, -1.56, 4.473], [-3.29, 0.107, 4.527], [-5.968, 1.459, 4.471], [-0.76, 7.072, 4.479], [-5.751, 4.44, 4.47], [-0.983, 1.431, 4.472], [-3.27, 2.745, 4.494], [-0.738, 4.451, 4.449], [-3.461, 5.722, 4.474], [-5.037, 0.035, 5.329], [-7.487, -4.318, 5.348], [-2.442, 4.296, 5.256], [-2.547, 1.412, 5.937], [-4.961, -2.92, 5.786], [0.0, 5.792, 5.923], [-1.745, 3.004, 6.625], [-6.655, -2.989, 6.707], [-6.499, -0.001, 6.659], [-1.534, -0.014, 6.708], [-1.762, 5.633, 6.69], [-6.724, 2.985, 6.779], [-4.108, 4.334, 6.888], [-4.216, -1.477, 6.894], [-4.261, 1.298, 6.828], [-7.47, -1.434, 7.531], [-2.451, -1.43, 7.647], [-5.047, 2.824, 7.939], [-2.474, 4.249, 8.004], [-7.493, 4.281, 8.177], [-4.992, 0.02, 8.198], [-0.779, 1.55, 8.823], [-0.802, 4.158, 8.84], [-5.996, -1.37, 8.929], [-5.855, 4.167, 9.039], [-1.044, 7.226, 8.982], [-3.304, -0.168, 9.089], [-3.347, 2.857, 9.077], [-5.819, 1.433, 9.172], [-3.147, 5.643, 9.207], [-4.935, 5.747, 8.47], [-0.271, 5.718, 9.78], [-2.377, 1.351, 9.888], [-7.463, -1.46, 10.251], [-2.543, 7.179, 10.607], [-3.23, 4.144, 10.627], [-5.638, 1.08, 11.201], [-6.05, -3.578, 11.578], [-1.04, 1.075, 12.03], [-0.953, 5.09, 12.044], [-4.891, -1.392, 12.144], [-4.749, 3.188, 12.5], [-7.389, 3.023, 12.908], [-3.463, 0.855, 12.997], [-3.48, 5.341, 13.195], [-7.228, -1.232, 13.177], [-2.289, 3.13, 13.762], [-2.276, -1.209, 13.85], [-5.947, 0.966, 13.88], [-6.075, -3.462, 14.036], [-4.734, 3.074, 15.013], [-1.012, 5.24, 14.855], [-4.77, -1.233, 14.849], [-1.073, 0.952, 14.83], [-3.521, 5.261, 15.812], [-7.27, 3.1, 15.703], [-3.518, 0.906, 15.74], [-7.247, -1.248, 15.789], [-6.022, 0.932, 16.642], [-2.269, 3.083, 16.607], [-6.02, -3.404, 16.682], [-2.261, -1.233, 16.62], [-4.76, 3.082, 17.596], [-1.034, 5.233, 17.546], [-4.767, -1.251, 17.549], [-1.034, 0.924, 17.525], [-7.268, -1.228, 18.505], [-3.524, 0.91, 18.41], [-7.275, 3.066, 18.463], [-3.509, 5.241, 18.509], [-6.005, 0.924, 19.35], [-2.294, 3.062, 19.333], [-6.016, -3.406, 19.306], [-2.287, -1.228, 19.339], [-1.018, 0.913, 20.205], [-4.796, -1.254, 20.219], [-1.035, 5.223, 20.232], [-4.779, 3.094, 20.239]]}}], "notes_on_the_results": {"notes": ["in cell 1 one or more of the contact's atoms have at least four O neighbours, as in their oxide, which the mixed layer's thickness can miss; the barrier is that of this reacted interface", "in its cell the two crystals have mixed, so the interface isn't abrupt: the barrier there is that of the mixed layer found, and not of the contact's own crystal and face, and the interface energy includes the heat of that reaction, as far as this thin cell and short search let it go", "the search could add or remove atoms at the chemical potentials given, as if from a reservoir, and the interface energy includes what that gained; had the two crystals been their only source, with pure elements left over, the same cells would give 0.66 J/m², or less if those elements reacted in turn"]}, "run_times": ["structure search with the learned potential PET-MAD (197 atoms): 717 s on 16 vCPUs (Intel Xeon).", "r²SCAN relaxation in our DFT code (197 atoms): 778 s on 16 vCPUs (Intel Xeon).", "r²SCAN single point in our DFT code (197 atoms): 2,227 s on 16 vCPUs (Intel Xeon)."]}